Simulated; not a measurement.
{"formula": "In2Ge2O7", "space_group": "Fd-3m", "property": "electronic permittivity and Born charges", "method": {"name": "HSE06 perturbation theory, with the ions held, on the structure from r²SCAN", "program": "dft", "known_error": "In our tests of HSE06 on 19 crystals without moments, the electronic permittivity was typically 2% from the measured one, and at worst 35% too low."}, "notes": ["The indices and the reflectance, at normal incidence, hold well below the gap and above the vibrations, and the polarisability is by Clausius and Mossotti's relation.", "Tensors have x along a and y in the plane of a and b, and a Born tensor is that of the atom at its site's listed position, with a row for each direction of the field. An element's sites are numbered in the structure's order.", "The structure's stability wasn't tested in HSE06.", "The remaining notes are on the crystal's structure and ground state.", "The gap of an oxide of Zn, Cd, In or tetravalent Sn in r²SCAN is often half the real one."], "structure": {"origin_choice": 2, "cell": {"a": 9.738}, "sites": [["In", "16c", 0, 0, 0], ["Ge", "16d", 0.5, 0.5, 0.5], ["O", "8a", 0.125, 0.125, 0.125], ["O", "48f", 0.4214, 0.125, 0.125]], "relaxed_in": "r²SCAN", "starting_structure": "a calculated one from the Materials Project"}, "values": {"electronic_permittivity": 4.08, "refractive_index": 2.02, "principal_refractive_indices": [2.02, 2.02, 2.02], "birefringence": 0.0, "reflectance_below_the_gap": 0.114, "electronic_polarisability_Å3_per_formula_unit": 14.0, "electronic_permittivity_tensor": [[4.08, 0, 0], [0, 4.08, 0], [0, 0, 4.08]], "born_charges_e": [{"site": "In", "mean": 3.62, "tensor": [[3.62, -0.12, -0.12], [-0.12, 3.62, -0.12], [-0.12, -0.12, 3.62]]}, {"site": "Ge", "mean": 4.18, "tensor": [[4.18, -0.19, -0.19], [-0.19, 4.18, -0.19], [-0.19, -0.19, 4.18]]}, {"site": "O1", "mean": -2.17}, {"site": "O2", "mean": -2.24, "tensor": [[-2.11, 0, 0], [0, -2.3, -0.45], [0, -0.45, -2.3]]}]}, "ground_state": {"method": "r²SCAN", "program": "dft", "energy_above_hull_meV_per_atom": 0, "magnetic_order": "none"}, "run_times": {"this_property": ["HSE06 single point (22 atoms, 3×3×3 k-mesh): 35 s on 16 vCPUs (Intel Xeon).", "HSE06 DFPT permittivity and Born charges with their ground state (22 atoms, 3×3×3 k-mesh, 6×6×6 k-mesh for the field's response in a reduced basis, 2×2×2 k-mesh for the exact exchange in that response): 4.4 min on 16 vCPUs (AMD EPYC).", "Together these used 80 vCPU-minutes."]}}